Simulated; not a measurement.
{"formula": "Sc3Pt2Au", "space_group": "P4/mmm", "property": "optical response and colour of a metal", "method": {"name": "r²SCAN", "program": "dft", "known_error": "In our tests on 21 metals, its reflectance near 633 nm missed the measured one by 4 percentage points in the median, but by 19 to 28 in copper, TiN and AuAl₂, and in an earlier test by 38 in VN."}, "notes": ["The spectrum is that of independent particles, without local fields or spin–orbit coupling. The free electrons' damping isn't calculated, but taken as 0.1 eV. The transitions between bands are smeared by 0.1 eV, and their lifetimes, which would smooth peaks and dips, are left out.", "A reflectance is a flat surface's at normal incidence, and the colour is that of its mirror reflection in daylight. They and ε are means over polarisations. The film is free-standing and has that mean ε, and the sunlight is AM1.5G. The sphere is far smaller than the wavelength, and a value for a range is a mean over photon energy. The dip is the lowest clear local minimum from 390 to 750 nm, and its place is only rough.", "The lowest plasmon is taken as the first energy at which ε₁ rises through zero with an ε₂ under 2, or under 5 if that zero is sharp. The strongest peak of energy loss can lie far higher. Over 8 eV ε₁ often grazes zero, so the plasmon can be many eV wide, and another zero could have counted. Its energy hasn't been tested against measurement."], "values": {"unscreened_plasma_energy_of_free_electrons_eV": 6.35, "least_unscreened_plasma_energy_over_polarisations_eV": 5.32, "polarisation_of_plasmon_and_onset": "across c", "lowest_plasmon_eV": 11.85, "interband_onset_eV": null, "reflectance_percent": {"450 nm": 16, "550 nm": 46, "633 nm": 61, "650 nm": 63}, "permittivity_at_633_nm": {"ε1": -5.7, "ε2": 5.8}, "dip_in_reflectance": {"wavelength_nm": 450, "reflectance_percent": 16}, "interband_ε2": {"0.5 eV": 42, "0.75 eV": 23, "1 eV": 13, "1.25 eV": 8.7, "1.5 eV": 6.3, "2 eV": 5.2, "3 eV": 3.6, "5 eV": 16}, "plasmonic_quality_−ε1/ε2_at_633_nm": 0.97, "colour_CIELAB": {"L*": 73, "a*": 4, "b*": 38, "C*": 39}, "sunlight_absorbed_by_an_opaque_piece_percent": 36, "daylight_through_a_10_nm_film_percent": 60, "width_of_hyperbolic_range_eV": 0.0, "absorption_of_a_small_sphere_in_water_um2_per_um3": {"400 to 700 nm": 31, "700 to 1350 nm": 5.5}, "mean_interband_ε2_from_800_to_2500_nm": 16}, "structure": {"cell": {"a": 3.296, "c": 10.082}, "sites": [["Sc", "1a", 0, 0, 0], ["Sc", "2g", 0, 0, 0.3236], ["Pt", "2h", 0.5, 0.5, 0.1621], ["Au", "1d", 0.5, 0.5, 0.5]], "relaxed_in": "r²SCAN", "starting_structure": "a calculated one from the Alexandria database"}, "ground_state": {"method": "r²SCAN", "program": "dft", "energy_above_hull_meV_per_atom": 7, "magnetic_order": "none"}, "notes_on_the_results": {"notes": ["The free electrons' plasma energy is 6.35 eV (6.8 across c and 5.3 along c). The plasmon is given for light polarised across c, where the crystal conducts best. That polarisation's ε₁ first rises through zero at 2.51 eV, but with an ε₂ of 3.7 that is too damped to count as a plasmon. With such a loss a zero counts only if its width is under a fifth of its energy, and this one's width is 0.87 eV. The lowest zero that is sharp, or has little loss, is the plasmon at 11.85 eV.", "Up to 8 eV, the mean ε₂ of the transitions between bands has a local peak of 17 at 4.8 eV. For light polarised across c, the ε₂ of the transitions between bands is already over 1 at 0.3 eV, the lowest energy that is looked at, so no onset is given. A clear window, in which it stays under 1 just above the plasmon, is looked for only where the plasmon lies under 5 eV.", "At 633 nm, depending on the polarisation, it reflects 60% across c and 62% along c, a contrast of 2 points.", "Between 0.5 and 5 eV, a small sphere of it in water absorbs with its most prominent peak at 2.29 eV, where its cross-section for each volume is 49 μm² per μm³ and ε is −2.1 + 4.3i for the polarisation that absorbs most. The sphere's plasmon needs ε₁ near −3.5 and a small ε₂.", "From 4.91 eV to 4.99 eV, ε₁ is negative for one polarisation and positive for another. But to count as hyperbolic it has to be larger in size than ε₂ in both, and no such range is 0.05 eV wide. Within that stretch it comes nearest at 4.97 eV, where ε is −0.58 + 14i across c and 0.94 + 19i along c."]}, "run_times": {"this_property": ["r²SCAN single point with independent-particle optics (6 atoms, 588 k-points, 147-point k-mesh for the optics, 106 bands, k·p interpolation between the k-points): 51 s on 4 vCPUs (AMD EPYC)."]}}